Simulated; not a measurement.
{"formula": "RbMgBO3", "space_group": "P2_13", "property": "Seebeck coefficient against doping and temperature", "of": {"carriers": "electrons"}, "method": {"name": "Boltzmann equation at a constant relaxation time, on HSE06's bands with spin–orbit coupling, as our own script fitted them to its levels and r²SCAN's", "program": "The DFT code and BoltzTraP2 26.3.1", "known_error": "In our only tests with gaps over 1 eV in r²SCAN, on three oxides and TiCoSb, whose gaps reach 2.2 eV, it fell short of all 14 measured coefficients, typically by a third."}, "notes": ["BoltzTraP2 interpolated the bands from 67 k-points that symmetry leaves distinct, and misses further points near the edges by about 2 meV.", "Each mass is that of one parabolic band with as many electrons and the same conductivity or Seebeck coefficient.", "While one sign of carrier conducts, the coefficient depends on how the relaxation time changes with energy, and not on its length. The second set of values has scattering in proportion to the density of states, which in doped crystals missed measurements by more, nearly always falling short, and sometimes had the wrong sign.", "The highest power factor is sought among the dopings of 10¹⁷ to 10²¹ per cm³ that give the coefficient the carriers' own sign, and leave the Fermi level within 0.5 eV of the gap.", "Doping only moves the Fermi level in the static crystal's bands, which is crude at 10²¹ per cm³. Phonon drag and polarons are left out, and whether the crystal can be so doped or so heated isn't calculated.", "The remaining notes are on the crystal's structure and ground state.", "The gap in r²SCAN is typically 20 to 30% too narrow, by our tests."], "caution": "Some of these results are doubtful; see the notes after them.", "values": {"net_doping_per_cm3": [1e+18, 1e+19, 1e+20, 1e+21], "seebeck_coefficient_microvolt_per_K": {"300 K": [-405, -214, -68, null], "600 K": [-494, -299, -125, null], "900 K": [-548, -351, -167, null]}, "seebeck_coefficient_with_scattering_by_density_of_states_microvolt_per_K": {"300 K": [-356, -172, -44, null], "600 K": [-446, -252, -88, null], "900 K": [-498, -302, -124, null]}, "conductivity_over_relaxation_time_1e18_per_ohm_m_s": {"300 K": [0.055, 0.55, 5.3, null], "600 K": [0.054, 0.54, 5.2, null], "900 K": [0.053, 0.53, 5.1, null]}, "fermi_level_above_the_conduction_band_bottom_eV": {"300 K": [-0.06, 0.01, 0.15, null], "600 K": [-0.17, -0.04, 0.13, null], "900 K": [-0.3, -0.12, 0.11, null]}, "conductivity_mass_in_electron_masses": {"300 K": [0.51, 0.51, 0.53, null], "600 K": [0.52, 0.52, 0.54, null], "900 K": [0.53, 0.53, 0.55, null]}, "seebeck_mass_in_electron_masses": {"300 K": [0.5, 0.5, 0.5, null], "600 K": [0.5, 0.5, 0.51, null], "900 K": [0.51, 0.51, 0.51, null]}, "highest_power_factor_over_relaxation_time_1e10_W_per_m_K2_s": {"300 K": 2.9, "600 K": 8.2, "900 K": 15}, "doping_at_that_power_factor_per_cm3": {"300 K": 3e+19, "600 K": 9e+19, "900 K": 2e+20}, "seebeck_coefficient_at_that_power_factor_microvolt_per_K": {"300 K": -130, "600 K": -132, "900 K": -136}, "gap_of_these_bands_eV": 6.19}, "structure": {"cell": {"a": 6.936}, "sites": [["Rb", "4a", 0.1079, 0.1079, 0.1079], ["Mg", "4a", 0.39, 0.39, 0.39], ["B", "4a", 0.8531, 0.8531, 0.8531], ["O", "12b", 0.0002, 0.347, 0.7797]], "relaxed_in": "r²SCAN", "starting_structure": "a calculated one from the Materials Project"}, "ground_state": {"method": "r²SCAN", "program": "dft", "energy_above_hull_meV_per_atom": 0, "magnetic_order": "none"}, "notes_on_the_results": {"notes": ["The bands are r²SCAN's, corrected by a fit to HSE06's own levels at 34 k-points. Near the edges the fit misses a point that is left out of it by about 1 meV, on average.", "The bands have a gap of 6.19 eV, against a gap of 5.13 eV in r²SCAN with spin–orbit coupling.", "Within 0.3 eV of their bottom, the conduction bands have minima at Γ (one valley).", "A null Seebeck coefficient at one doping is where the Fermi level would lie over 0.5 eV beyond the gap, which wasn't calculated."]}, "run_times": {"this_property": ["r²SCAN+SOC single point with band energies, 4 runs (24 atoms, 32 k-points): from 16 s (bands at 4 k-points) to 2.0 min (bands at 68 k-points) on 16 vCPUs (Intel Xeon), summing to 3.5 min.", "Gaussian-process model of a hybrid's correction to the bands, 3 runs: 1 s each on 4 vCPUs (AMD EPYC), summing to 3 s.", "HSE06+SOC single point with band energies, 5 runs (24 atoms, 3×3×3 k-mesh, bands at 6 k-points, light settings): 73 s to 3.6 min each on 32 vCPUs, summing to 13 min.", "BoltzTraP2, band interpolation and Boltzmann transport (24 atoms, 36 bands, 67 irreducible k-points): 4 s on 4 vCPUs (AMD EPYC).", "BoltzTraP2, band interpolation and search for valleys (24 atoms, 36 bands, 67 irreducible k-points): 1 s on 4 vCPUs (AMD EPYC).", "Together these used 7.9 vCPU-hours."]}}